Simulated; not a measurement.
{"fragment": "Ti(HI)(NH)I3", "formula": "TiH2NI4", "face": "TiN(100)", "about": "Part of a network of reactions for the thermal atomic layer deposition of TiN on itself. The slab was cut from the crystal at rev-vdW-DF2's lattice (a = 4.230 Å), and is 6.4 Å thick, with its lowest 50% of atoms held and N and Ti outermost. In rev-vdW-DF2 it had the lowest surface energy of 6 endings with the film's own formula, of 6 low-index faces that aren't polar, each in its smallest cell. In rev-vdW-DF2's tests of this slab with Cl, CO and an adatom, a finer k-mesh than the energies' moved an energy of adsorption by up to 0.03 eV (1.4%), a wider cell (where the site was the same) by 0.010 eV (0.5%), and more held layers by 0.12 eV (6.2%), where the percentages are of those energies' mean size. Its low work function can bring the program's warning of density in the vacuum, but 7.5 Å more vacuum moved the energies of NH₃, NH₂ and Br by under 0.001 eV (0.1% of their binding). Vibrations are taken on a rigid slab, so by the reduced mass the stretch of a bond to one of its N, other than H's, can be a quarter or more too low.", "method": "Plane-wave PAW DFT. rev-vdW-DF2 made the structures and vibrations, from starts that learned potentials proposed, and r²SCAN+rVV10, optB88-vdW and RPBE are single points on those structures. optB88-vdW is close kin to rev-vdW-DF2, so their agreement shows little, and RPBE has no dispersion, so it binds large fragments too weakly. A star marks what is adsorbed. Each fragment is alone in its cell on a clean face, where a film that grows is crowded and rough. Energies are electronic, with no zero-point energy unless they say so. The slab is Ti48N48, with its lowest 48 atoms held, in a cell of 1.07 nm² by 25 Å, with a dipole correction. Its k-mesh is 2×2 shifted for structures and 3×3 for energies, which are extrapolated from a Gaussian smearing of 0.2 eV. Each energy had a search for lower electronic states. rev-vdW-DF2's also tested for a magnet, and the other methods have spin only where it found one. Free molecules and solids were relaxed in rev-vdW-DF2 too, in cells and meshes of their own, and each method has one cutoff for them and the slab. Atoms count as bonded within 1.22 times the sum of their covalent radii plus 0.1 Å, and hollows of different stacking aren't told apart. Wavenumbers are with the slab held still, so by the reduced mass the stretch of a bond to one of its atoms is too low, by up to about half where that atom is much the lighter.", "search": "The learned potential PET-MAD relaxed 112 starts, which were made by docking it at random sites. It then tried 96 changes to the lowest. Another learned potential relaxed 144 more starts. DFT relaxed 2 of the proposed structures.", "known_errors": ["Against 9 binding energies of H, O and small molecules on Ru, Rh and Ir, derived from measurements, the mean absolute error was 0.33 eV (29% of the mean size) in rev-vdW-DF2, 0.49 (43%) in r²SCAN+rVV10, 0.33 (29%) in optB88-vdW and 0.29 (25%) in RPBE. In rev-vdW-DF2, all of them were too strong. RPBE's error is mostly that of NH₃ and two alkanes, which it binds too weakly or not at all. In rev-vdW-DF2, 7 differences between them of over 0.2 eV (0.61 on average) were 25% off, and 100% had the right sign. So rev-vdW-DF2 missed our pass mark (0.2 eV and 25%, with differences under 50% off and 85% right in sign). Trends between faces are barely tested. No measured case had a halogen, a precursor or a large ligand, or was on Mo or a compound.", "In all 26 whole reactions that were checked against tabulated enthalpies (of metal halides, carbonyls and RuO₄), all four methods put the way from the gaseous precursor to the film too far uphill, by a mean 1.6 to 1.9 eV a molecule (47% to 57% of the mean size). Their spread doesn't show this error, and how it's shared among the steps is unknown.", "A random 75 early fragments were searched again, about three times as hard and from another seed. In rev-vdW-DF2 that found a state over 0.1 eV lower (3% of a mean formation energy) in 6 of them, by at most 0.8 eV. The larger ones among them had had about 50 to 65 starts on PET-MAD, where later ones have 112."], "first_starts_that_became_something_else_on_PET-MAD": {"Ti(NH)I3* + HI*": 46, "Ti(NH)I4* + H*": 28, "Ti(NH)I3* + H* + I*": 20, "Ti(NH2)I4*": 5, "others": 6}, "formation_energy_eV": {"reaction": "Ti(solid) + 4 HI(g) + NH3(g) → Ti(HI)(NH)I3* + 2.5 H2(g)", "rev-vdW-DF2": -7.57, "r²SCAN+rVV10": -8.41, "optB88-vdW": -8.06, "RPBE": -5.21, "range": "3.20 eV, 44% of their mean size (0.84 eV without RPBE)", "signs": "agree"}, "in_rev-vdW-DF2": {"bonded": "Ti to 1 N and 4 Ti; I to 1 Ti (×3); N to 1 Ti", "bonds_to_the_slab_Å": {"Ti1–N(s)": [2.02], "Ti1–Ti(s)": [2.85, 3.12, 3.13, 3.24], "I4–Ti(s)": [2.88], "I5–Ti(s)": [2.89], "I6–Ti(s)": [2.9], "N7–Ti(s)": [2.0]}, "own_bonds_Å": {"Ti1–I2": 3.3, "I2–H3": 1.64, "Ti1–I4": 2.91, "Ti1–I5": 2.8, "Ti1–I6": 2.83, "Ti1–N7": 1.83, "N7–H8": 1.02}, "bader_charge_e": -0.92, "bader_charges_e": {"Ti1": 1.65, "I2": 0.08, "H3": -0.06, "I4": -0.59, "I5": -0.55, "I6": -0.55, "N7": -1.25, "H8": 0.36}, "work_function_eV": {"clean": 3.17, "with_it": 4.07}, "d_band_centre_of_the_bonded_atoms_when_clean_eV": 0.79, "largest_move_of_a_slab_atom_Å": 0.25, "wavenumbers_cm-1": "25 30 33 36 43 60 77 79 92 93 97 106 179 190 208 222 283 314 444 490 621 693 2156 3404", "poses_and_their_eV_above_it_on_the_structures_mesh": [["Ti to 1 N and 4 Ti; I to 1 Ti (×3); N to 1 Ti", 0.0], ["Ti to 1 N and 3 Ti; I to 1 Ti (×3); N to 1 Ti", 0.85]], "structure_Å": "Ti1 0.00 0.00 2.17; I2 -0.18 -0.55 5.42; H3 1.32 -0.38 6.06; I4 -0.56 2.78 2.85; I5 2.66 0.62 2.80; I6 -2.73 -0.45 2.81; N7 0.35 -1.80 2.09; H8 0.50 -2.55 2.77; Ti(s) -2.20 -0.22 -0.04; Ti(s) 0.38 -1.91 0.09; Ti(s) -0.47 2.35 -0.01; Ti(s) 2.11 0.65 -0.03; N(s) -0.04 0.21 0.16"}, "run_times": ["a search for a fragment's poses with the learned potential PET-MAD (104 atoms): 819 s on 16 vCPUs (AMD EPYC).", "relaxations with a learned potential, and not DFT (104 atoms): 28 s on one shared H100.", "rev-vdW-DF2 relaxation of a slab, 3 runs (96 to 104 atoms): 72 to 193 s each on 16 vCPUs (AMD EPYC, Intel Xeon).", "rev-vdW-DF2 single point on a slab, with a search for lower electronic states, 3 runs (96 to 104 atoms): 53 to 577 s each on 16 vCPUs (AMD EPYC, Intel Xeon).", "r²SCAN+rVV10 single point on a slab, with a search for lower electronic states, 2 runs (96 to 104 atoms): 141 to 167 s each on 16 vCPUs (AMD EPYC).", "optB88-vdW single point on a slab, with a search for lower electronic states, 2 runs (96 to 104 atoms): 53 to 190 s each on 16 vCPUs (AMD EPYC, Intel Xeon).", "RPBE single point on a slab, with a search for lower electronic states, 2 runs (96 to 104 atoms): 56 to 125 s each on 16 vCPUs (AMD EPYC, Intel Xeon).", "rev-vdW-DF2 force constants of an adsorbate by finite differences in the DFT code, 2 runs (104 atoms): 375 to 387 s each on 16 vCPUs (AMD EPYC)."]}